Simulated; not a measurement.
{"formula": "Y3BiS6", "space_group": "P2_1/m", "property": "elastic stiffness", "method": {"name": "r²SCAN, from the stresses under small strains with the atoms relaxed, at 0 K", "program": "dft", "known_error": "In our tests of r²SCAN on semiconductors and insulators without moments, the bulk modulus was typically 6% from the measured one (167 crystals), and the shear modulus 4%, mostly too high (57)."}, "notes": ["The values leave out spin–orbit coupling.", "The remaining notes are on the crystal's structure and ground state.", "Without spin–orbit coupling, the gap in r²SCAN of a compound of Pb, Bi or Po can be far wider than the real one, as it is in PbTe and Bi₂Te₃.", "With spin–orbit coupling a gap in r²SCAN is usually too narrow, so it needn't be nearer the real one than the gap without."], "caution": "Some of these results are doubtful; see the notes after them.", "structure": {"cell": {"a": 11.159, "b": 4.013, "c": 11.349, "beta": 108.99}, "sites": [["Y", "2e", 0.0684, 0.25, 0.1665], ["Y", "2e", 0.3387, 0.25, 0.9179], ["Y", "2e", 0.8288, 0.25, 0.5026], ["Bi", "2e", 0.472, 0.25, 0.3146], ["S", "2e", 0.0188, 0.25, 0.3855], ["S", "2e", 0.1027, 0.25, 0.9366], ["S", "2e", 0.3868, 0.25, 0.5341], ["S", "2e", 0.581, 0.25, 0.9098], ["S", "2e", 0.6949, 0.25, 0.2535], ["S", "2e", 0.7668, 0.25, 0.7218]], "relaxed_in": "r²SCAN", "starting_structure": "a calculated one from the Alexandria database"}, "values": {"bulk_modulus_GPa": null, "shear_modulus_GPa": null, "young_modulus_GPa": null, "poisson_ratio": null, "elastically_stable": null, "elastic_constants_GPa": null, "density_g_per_cm3": 4.62}, "ground_state": {"method": "r²SCAN", "program": "dft", "energy_above_hull_meV_per_atom": 24, "magnetic_order": "none"}, "notes_on_the_results": {"notes": ["A strain of about 1% moves atoms by up to 0.32 Å, too far for the stresses to be taken as linear in it, so there are no reliable elastic constants. The crystal is very soft along that motion, or unstable. Atoms of the site Bi move furthest, one of them roughly along b, under the strain ε₂ = +1%, ε₄ = −1.5% (x along a and y in the plane of a and b).", "A linear fit to the stresses all the same gives, in GPa, C₁₁ = 103, C₁₂ = 31.4, C₁₃ = 46.8, C₂₂ = 91.6, C₂₃ = 41.6, C₃₃ = 123, C₄₄ = 26.6, C₅₅ = 33.2, C₆₆ = 1.3, C₁₅ = −2.7, C₂₅ = 1.3, C₃₅ = −5.9, C₄₆ = −12.9 (atoms relaxed under strains of about 1%, x along a and y in the plane of a and b). By those the crystal would be mechanically unstable, but such a fit can't show that it is. These numbers may be far off, and don't count as results."]}, "run_times": {"this_property": ["r²SCAN relaxation in a fixed cell for the elastic constants, 8 runs (20 atoms, 48 k-points): from 22 s (5 steps) to 50 s (9 steps) on 16 vCPUs (AMD EPYC), summing to 4.8 min."]}}